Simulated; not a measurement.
{"formula": "CdFeCr4S8", "space_group": "F-43m", "property": "effective masses", "method": {"name": "r²SCAN without spin–orbit coupling or phonons, as the bare bands' conductivity masses, averaged over each edge's carriers at 300 K", "program": "The DFT code and BoltzTraP2 26.3.1", "known_error": "We have no test on magnets, whose masses depend strongly on the functional."}, "notes": ["The distance to the next band is the least at one k-point, among the states within 0.1 eV of the edge.", "The masses are averaged over magnetic domains.", "A density-of-states mass is that of one band with both spins which would hold as many carriers.", "The moments are held in their order, which a real crystal may have lost at 300 K. Another order, even of nearly the same energy, can halve or double a heavy mass.", "Coordinates of k are in the reciprocal axes of the conventional cell.", "The remaining notes are on the crystal's structure and ground state.", "r²SCAN's large moments can open a gap in a chalcogenide or pnictide of Fe, Co or Ni that is really a metal, as FeSe is, though a real gap may also be over twice as wide.", "r²SCAN can choose the wrong magnetic order, or give one to a crystal that really has none."], "caution": "Some of these results are doubtful; see the notes after them.", "structure": {"cell": {"a": 10.134}, "sites": [["Cd", "4a", 0, 0, 0], ["Fe", "4c", 0.25, 0.25, 0.25], ["Cr", "16e", 0.6243, 0.6243, 0.6243], ["S", "16e", 0.384, 0.384, 0.384], ["S", "16e", 0.8598, 0.8598, 0.8598]], "relaxed_in": "r²SCAN", "starting_structure": "a calculated one from the Materials Project"}, "values": {"electron_mass_mₑ": 1.4, "electron_density_of_states_mass_mₑ": 1.1, "effective_density_of_conduction_states_at_300_K_per_cm3": 2.8e+19, "conduction_bottom_at": "X", "distance_to_the_next_conduction_band_of_its_spin_eV": 0.04, "distance_to_the_conduction_bottom_of_the_other_spin_eV": 0.19, "hole_mass_mₑ": 2.5, "hole_density_of_states_mass_mₑ": 4.7, "effective_density_of_valence_states_at_300_K_per_cm3": 2.6e+20, "valence_top_at": "L", "distance_to_the_next_valence_band_of_its_spin_eV": 0.81, "distance_to_the_valence_top_of_the_other_spin_eV": 0.66}, "ground_state": {"method": "r²SCAN", "program": "dft", "energy_above_hull_meV_per_atom": 4, "magnetic_order": "ferrimagnetic"}, "notes_on_the_results": {"notes": ["HSE06 puts the valence top near k = (0.51, 0.51, 0), so the holes' masses may differ from these.", "The gap of these bands, 0.40 eV, is well under HSE06's, 1.82, but HSE06 can overstate the gaps of such compounds, so either may be the nearer.", "The real crystal may be a metal, without these band edges."]}, "run_times": {"this_property": ["r²SCAN single point with band energies, 5 runs (14 atoms, 144 k-points, spin-polarised): from 34 s (bands at 162 k-points) to 2.0 min (bands at 320 k-points) on 16 vCPUs (Intel Xeon), summing to 6.2 min.", "BoltzTraP2, band interpolation and Boltzmann transport (14 atoms, 6 bands, 400 irreducible k-points): 4 s on 4 vCPUs (Intel Xeon).", "Together these used 99 vCPU-minutes."]}}